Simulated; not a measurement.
{"formula": "NaCoH2BP2O9", "space_group": "P2_1/c", "property": "a calculation that gave no result", "of": {"calculation": "Bader's analysis"}, "method": {"name": "Bader's analysis, for the crystal as relaxed in r²SCAN+U (U = 2.3 eV on Co)", "program": "dft"}, "notes": ["The remaining notes are on the crystal's structure and ground state.", "In our tests on oxides, the gap in r²SCAN with a U missed measured ones by 0.5 eV on average, and was about as often too wide as too narrow.", "r²SCAN+U can choose the wrong magnetic order, or give one to a crystal that really has none."], "caution": "The crystal's structure or ground state is in some doubt; see the notes after the results.", "structure": {"cell": {"a": 6.52, "b": 11.348, "c": 9.622, "beta": 107.44}, "sites": [["Na", "4e", 0.0722, 0.187, 0.0527], ["Co", "4e", 0.3815, 0.0758, 0.5992], ["H", "4e", 0.2597, 0.6718, 0.709], ["H", "4e", 0.423, 0.6391, 0.2271], ["B", "4e", 0.2681, 0.5468, 0.3488], ["P", "4e", 0.077, 0.5627, 0.8166], ["P", "4e", 0.4684, 0.1733, 0.9332], ["O", "4e", 0.0324, 0.5481, 0.2748], ["O", "4e", 0.0702, 0.1143, 0.605], ["O", "4e", 0.1046, 0.6557, 0.7014], ["O", "4e", 0.301, 0.5301, 0.9123], ["O", "4e", 0.3065, 0.6441, 0.4541], ["O", "4e", 0.3177, 0.066, 0.9285], ["O", "4e", 0.3642, 0.2248, 0.4835], ["O", "4e", 0.3951, 0.5579, 0.2486], ["O", "4e", 0.4926, 0.6934, 0.7137]], "relaxed_in": "r²SCAN+U (U = 2.3 eV on Co)", "starting_structure": "a calculated one from the Materials Project"}, "ground_state": {"method": "r²SCAN+U", "program": "dft", "energy_above_hull_meV_per_atom": 0, "magnetic_order": "ferromagnetic", "kind_of_order_is_decided_in_this_method": false}, "notes_on_the_results": {"notes": ["The DFT code has no result, since this run didn't finish.", "The remaining notes are on the crystal's structure and ground state.", "The magnetic order is undecided, since the lowest states are too close to rank with confidence."]}, "run_times": {"this_calculation": ["r²SCAN+U single point with Bader charges, stopped by an error, 2 runs (64 atoms, 72 k-points, spin-polarised): 10 to 11 min each on 16 vCPUs (AMD EPYC).", "r²SCAN+U single point with Bader charges, stopped by an error (64 atoms, 72 k-points, spin-polarised): 10 min on 32 vCPUs (AMD EPYC).", "Together these used 11 vCPU-hours."]}}